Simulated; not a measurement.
{"property": "segregation of a dopant, solute or vacancy to a planar fault", "host": "Au", "host_structure": "fcc", "fault": "intrinsic stacking fault on (1 1 1)", "guest": "Os on a site of Au", "series": ["Guests on sites of Au at the intrinsic stacking fault on (1 1 1) in fcc Au"], "definition": "A segregation energy is that of the cell with the guest at a site, less that with it at the reference, 13.1 Å from the fault's middle. A negative one means that the fault binds the guest.", "method": "r²SCAN, with plane waves and PAW, in a fixed periodic cell of 132 sites, in which the faults lie 26 Å apart and the guest 10.1 Å from its images. The learned potential PET-MAD, which knows no charge, relaxed 15 starts, with the guest or its neighbours pushed off each site. r²SCAN relaxed every atom, from each ideal site, keeping each start's symmetry. The plane waves faded out smoothly about a cutoff of 540 eV, with Gaussian smearing of 0.2 eV, and energies are taken to zero width. It was relaxed on 4×4×1 k-points, and its energy is on 6×6×2. The DFT code's search for lower electronic states ran on each final structure, on the coarser mesh, and included magnetic ones. PBEsol and RPBE repeated the main sites as single points on r²SCAN's structures, at 330 and 330 eV. The structures were scaled by 0.990 for PBEsol and 1.018 for RPBE, which brings the pure host to that functional's own volume. There is no spin–orbit coupling, and no vibration or temperature. Neighbours are listed out to 3.56 Å, or to 1.22 times the nearest one's distance if that is more.", "known_errors": "No segregation energy has been checked directly. The changes that they imply in an intrinsic fault's energy missed their check against four measured alloys of Cu and Ag, with 5 to 10% of solute: all fell, as measured, but the median error was 75% (8 mJ/m²), and the three of Cu fell too far. Wider or longer cells, or denser k-meshes, moved the energies of ten substitutional solutes in nonmagnetic elemental metals by 0.005 eV (5%) on average, and at most by 0.02. Larger cells weren't tried in compounds. A search with three times the starts and no symmetry changed one of 13 cases drawn at random, none of them an interstitial, by over 0.01 eV. That was Ni in TiN, by 0.06, which can leave its site in several directions. A metal's expansion is an estimate, corrected by the finer mesh's stress and a guessed stiffness, and can differ by 0.05 Å from its relaxed structure's.", "doubts": ["Some of these results are doubtful; see the notes after them."], "segregation_energy_on_the_site_nearest_the_fault's_middle_eV": {"r2SCAN": 0.117, "PBEsol": 0.132, "RPBE": 0.102}, "agreement": "The methods agree on the sign. They span 0.03, or 26% of their mean size.", "lowest_site_near_the_fault": {"height_ang": -5.98, "segregation_energy_eV": {"r2SCAN": 0.01, "PBEsol": 0.007, "RPBE": 0.008}}, "sites": [{"height_ang": -1.2, "segregation_energy_eV": {"r2SCAN": 0.117, "PBEsol": 0.132, "RPBE": 0.102}, "r2SCAN": {"without_the_guest": {"stacking": "hexagonal", "neighbours_ang": "6 Au at 2.916, 3 Au at 2.925, 3 Au at 2.935", "bader_charge_e": 0.0}, "neighbours_ang": "9 Au at 2.870, 3 Au at 2.888", "move_off_the_site_ang": 0.01, "bader_charge_e": 0.31, "moment_muB": 1.09, "segregation_on_the_coarser_mesh_eV": 0.076}}, {"height_ang": -3.59, "segregation_energy_eV": {"r2SCAN": 0.052, "PBEsol": 0.064, "RPBE": 0.055}, "r2SCAN": {"without_the_guest": {"stacking": "cubic", "neighbours_ang": "9 Au at 2.916, 3 Au at 2.925", "bader_charge_e": 0.0}, "neighbours_ang": "3 Au at 2.862, 9 Au at 2.876", "move_off_the_site_ang": 0.01, "bader_charge_e": 0.33, "moment_muB": 1.25, "segregation_on_the_coarser_mesh_eV": 0.031}}, {"height_ang": -5.98, "segregation_energy_eV": {"r2SCAN": 0.01, "PBEsol": 0.007, "RPBE": 0.008}, "r2SCAN": {"without_the_guest": {"stacking": "cubic", "neighbours_ang": "12 Au at 2.917", "bader_charge_e": 0.0}, "neighbours_ang": "6 Au at 2.866, 6 Au at 2.875", "move_off_the_site_ang": 0.0, "bader_charge_e": 0.31, "moment_muB": 1.11, "segregation_on_the_coarser_mesh_eV": 0.01}}, {"height_ang": -10.74, "segregation_energy_eV": {"r2SCAN": 0.002}, "r2SCAN": {"without_the_guest": {"stacking": "cubic", "neighbours_ang": "12 Au at 2.916", "bader_charge_e": 0.0}, "neighbours_ang": "6 Au at 2.866, 6 Au at 2.875", "move_off_the_site_ang": 0.0, "bader_charge_e": 0.31, "moment_muB": 1.1, "segregation_on_the_coarser_mesh_eV": 0.001}}, {"height_ang": -13.12, "role": "the reference", "stands_at_eV": 0.0, "r2SCAN": {"without_the_guest": {"stacking": "cubic", "neighbours_ang": "12 Au at 2.916", "bader_charge_e": 0.0}, "neighbours_ang": "6 Au at 2.866, 6 Au at 2.875", "move_off_the_site_ang": 0.0, "bader_charge_e": 0.31, "moment_muB": 1.11}}], "change_in_the_fault's_energy_for_each_percent_of_those_sites_mJ_per_m2": {"about": "It's an estimate for dilute guests spread at random, with no segregation. One part sums the energies on the 6 atomic planes of Au nearest the fault, and is uncertain by about 0.7, from the reference alone. The other is from the fault's own stress, as each per cent changes the lattice by −0.066%, taken as alike along all axes.", "r2SCAN": 6.7, "its_parts": {"from_the_sites": 7.8, "from_the_lattice": -1.1}}, "relaxation_volume_at_the_reference_from_the_cell's_pressure_r2SCAN_ang3": -3.5, "clean_fault_r2SCAN": {"energy_mJ_per_m2": 30.8, "expansion_along_the_normal_ang": 0.04, "volume_for_each_site_ang3": 17.57}, "perfect_crystal_r2SCAN": {"space_group": "Fm-3m (225)", "unstrained_cell_to_which_the_indices_refer": {"a_ang": 4.124, "b_ang": 4.124, "c_ang": 4.124, "alpha": 90.0, "beta": 90.0, "gamma": 90.0}, "bulk_modulus_at_fixed_shape_and_sites_GPa": 154}, "structures_r2SCAN": {"about": "The atoms are those nearest the guest, in Å from it, with z along the fault's normal.", "cell_ang": [[8.749, -5.051, 0.0], [0.0, 10.103, 0.0], [0.0, 0.0, 26.241]], "at_a_height_of_-1.2_ang": ["Os 0.000 0.000 0.000", "Au 1.433 0.827 -2.345", "Au 1.428 2.490 0.009", "Au 2.870 -0.009 0.009", "Au 0.000 -1.655 -2.345", "Au -1.443 -2.481 0.009", "Au 1.443 -2.481 0.009", "Au -1.433 0.827 -2.345", "Au -2.870 -0.009 0.009", "Au -1.428 2.490 0.009", "Au 1.425 0.823 2.373", "Au 0.000 -1.646 2.373", "Au -1.425 0.823 2.373", "Au -2.948 -1.702 -2.395", "Au 2.948 -1.702 -2.395", "Au 0.000 3.404 -2.395", "Au -2.954 -1.705 2.424", "Au 2.954 -1.705 2.424", "Au 0.000 3.411 2.424", "Au 0.000 0.000 4.802", "Au 2.898 3.364 -2.371", "Au 4.362 0.828 -2.371", "Au -1.464 -4.191 -2.371", "Au 1.464 -4.191 -2.371", "Au -4.362 0.828 -2.371", "Au -2.898 3.364 -2.371", "Au -1.460 -0.843 -4.750", "Au 0.000 1.686 -4.750", "Au 1.460 -0.843 -4.750", "Au 4.369 2.522 0.008"], "at_the_reference": ["Os 0.000 0.000 0.000", "Au 1.434 0.828 -2.339", "Au -1.434 -0.828 2.339", "Au 1.434 -0.828 2.339", "Au 0.000 -1.656 -2.339", "Au 0.000 1.656 2.339", "Au -1.434 0.828 -2.339", "Au 1.437 2.489 0.000", "Au 2.875 0.000 0.000", "Au -1.437 -2.489 0.000", "Au 1.437 -2.489 0.000", "Au -2.875 0.000 0.000", "Au -1.437 2.489 0.000", "Au 2.950 1.703 2.395", "Au -2.950 -1.703 -2.395", "Au 0.000 -3.406 2.395", "Au 2.950 -1.703 -2.395", "Au -2.950 1.703 2.395", "Au 0.000 3.406 -2.395", "Au -4.362 -0.826 2.370", "Au 2.896 3.364 -2.370", "Au -2.896 -3.364 2.370", "Au 4.362 0.826 -2.370", "Au -1.465 -4.191 -2.370", "Au 2.896 -3.364 2.370", "Au 1.465 -4.191 -2.370", "Au 4.362 -0.826 2.370", "Au -4.362 0.826 -2.370", "Au -1.465 4.191 2.370", "Au -2.896 3.364 -2.370"]}, "notes_on_the_results": {"doubts": ["In PBEsol the largest moments at the main sites are 0, 0, 0 and 0 μB, unlike r²SCAN's, so its energies are of another magnetic state.", "In RPBE the largest moments at the main sites are 0, 0, 0.21 and 0 μB, unlike r²SCAN's, so its energies are of another magnetic state."]}, "run_times": ["r²SCAN relaxation of the perfect crystal, in the DFT code (1 atoms): 12 s on 8 vCPUs (AMD EPYC).", "r²SCAN relaxation of a fault, with single points of it and of the perfect crystal, in the DFT code (11 atoms): 203 s on 16 vCPUs (AMD EPYC).", "a search of a guest's sites and forms on the learned potential PET-MAD (132 atoms): 35 s on 16 vCPUs (Intel Xeon).", "r²SCAN runs of the wide cell without a guest, in the DFT code, 2 runs (132 atoms): 159 to 225 s each on 16 vCPUs (AMD EPYC, AMD EPYC 9755).", "r²SCAN relaxation and single point of a guest at one site, in the DFT code, 5 runs (132 atoms): 6,268 to 9,141 s each on 16 vCPUs (AMD EPYC 9755, Intel Xeon 6975P-C).", "PBEsol search for the perfect crystal's volume, in the DFT code (1 atoms): 5 s on 8 vCPUs (AMD EPYC).", "PBEsol single points on r²SCAN's structures, in the DFT code, 4 runs (132 atoms): 661 to 1,826 s each on 16 vCPUs (AMD EPYC, Intel Xeon, Intel Xeon 6975P-C).", "RPBE search for the perfect crystal's volume, in the DFT code (1 atoms): 5 s on 8 vCPUs (AMD EPYC).", "RPBE single points on r²SCAN's structures, in the DFT code, 4 runs (132 atoms): 1,368 to 2,070 s each on 16 vCPUs (AMD EPYC, Intel Xeon)."]}